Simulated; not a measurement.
{"material": "VSn₂ on AlAs(110)", "family": "metallic compounds on III–V and II–VI semiconductors", "design": {"semiconductor": "AlAs", "face": "(110)", "contact": "VSn2"}, "name": "VSn₂ on AlAs(110)", "semiconductor": "AlAs", "semiconductor_face": "(110)", "contact": "VSn2", "contact_structure": "relaxed from COD 1528218", "contact_space_group": "Fddd", "spin": "none, so any magnetic order is left out", "terminating_element": null, "segregated_element": null, "method": "Periodic cells of alternating semiconductor and contact, each with two interfaces and its own orientation of the contact, which takes the strain. The learned potential PET-MAD chose each cell's endings and arrangement. Our DFT code then relaxed all but the semiconductor's middle in r²SCAN (PAW, 480 eV). A barrier joins r²SCAN's Fermi level to the bulk's HSE06 band edges through the electrostatic potential in that middle, with spin–orbit coupling in the valence edge. It and the interface energy are means of the cell's two interfaces. The interface energy is against the bulk semiconductor and the strained contact, whose strain energy is the learned potential's, at the chemical potentials given, which are in the middle of any range that is left free, and against the pure element for any added atoms. That with no reservoir has each cell at the potentials that favour it least, of those that the two crystals allow. A relaxation has settled once its forces are under 0.12 eV/Å and the next step promises under 0.03 eV, or once they are under 0.35 eV/Å and two steps have gained under 0.03 eV.", "check_against_measurements": {"summary": "This method failed its comparison with measurements on such contacts. Against 47 published barriers of cleanly laid contacts on III–V crystals, nearly all pure metals and two on an antimony-covered face, it was 0.30 eV off (root mean square), and 0.19 eV too low on average. The difference between two contacts on one crystal was 0.22 eV off, which is worse than the 0.17 eV of predicting none, though the difference between two semiconductors under one metal did beat that. These compounds, the ordered alloys and interface energies are unchecked. So these values are this method's, and aren't known to be a real contact's.", "properties": {}}, "notes": ["arsenic's chemical potential is against its layers as r²SCAN relaxed them, which lie much further apart than in grey arsenic", "every interface is clean and at 0 K; the search lets the outer 3 to 4 Å of each crystal mix, which for a reactive metal can take up most or all of the contact, as that may be only 11 Å thick", "the search is short and can miss the lowest arrangement, and the barriers have no image lowering or band bending", "the k-mesh is shifted to leave out the zone's centre, so states at a band's very edge aren't sampled; a negative barrier means that the Fermi level lies in the band, and its size is rough", "VASP supplied the band edges' small steps from the k-mesh to the true extrema, and the spin–orbit shift"], "electron_barrier_eV": 1.08, "hole_barrier_eV": 0.92, "hse06_band_gap_eV": 1.99, "interface_energy_J_per_m2": 0.98, "interface_energy_with_no_reservoir_J_per_m2": 1.02, "values_are": "means over the cells", "cells_without_a_result": 0, "barrier_standard_error_eV": 0.11, "barrier_standard_error_is": "from these cells' scatter", "chemical_potentials_against_the_elements_eV": {"Al": -0.63, "As": -0.63, "V": -0.15, "Sn": -0.08}, "cells": [{"contact_face": "(001)", "contact_strains_percent": [5.8, 3.9], "area_angstrom2": 113.9, "formula": "Al75As75Sn56V24", "electron_barrier_eV": 1.12, "hole_barrier_eV": 0.87, "interface_energy_J_per_m2": 0.93, "rough_electron_barriers_at_the_semiconductors_upper_and_lower_faces_from_the_field_in_its_middle_eV": [0.99, 1.25], "k_mesh": [6, 2, 1], "largest_force_eV_per_angstrom": 0.11, "relaxation_settled": true, "thickest_mixed_layer_angstrom": 0.0, "contact_atoms": 80, "contact_atoms_over_3.6_angstrom_from_the_semiconductors": 64, "structure_from_the_learned_potential": {"lattice_angstrom": [[0.0, 5.676, 0.0], [-20.069, 0.0, 0.0], [-0.165, 0.297, 46.289]], "species": ["Sn", "Sn", "Sn", "Sn", "V", "V", "V", "V", "V", "V", "V", "V", "Sn", "Sn", "Sn", "Sn", "Sn", "Sn", "Sn", "Sn", "Sn", "Sn", "Sn", "Sn", "As", "As", "As", "As", "Al", "As", "Al", "Al", "Al", "Al", "Al", "Al", "Al", "Al", "As", "Al", "As", "As", "As", "As", "As", "As", "As", "As", "As", "Al", "Al", "Al", "Al", "Al", "Al", "Al", "Al", "Al", "Al", "As", "As", "As", "As", "As", "Al", "As", "Al", "As", "Al", "As", "Al", "As", "Al", "As", "Al", "As", "Al", "As", "Al", "As", "Al", "As", "Al", "As", "Al", "As", "Al", "As", "Al", "As", "Al", "As", "Al", "As", "Al", "As", "Al", "As", "Al", "As", "Al", "As", "Al", "As", "Al", "As", "Al", "As", "Al", "As", "Al", "As", "Al", "As", "Al", "As", "Al", "As", "Al", "As", "Al", "As", "Al", "As", "Al", "As", "Al", "As", "Al", "As", "Al", "As", "Al", "As", "As", "As", "As", "As", "As", "Al", "Al", "Al", "Al", "Al", "Al", "Al", "Al", "Al", "Al", "As", "As", "As", "As", "As", "As", "As", "As", "As", "Al", "Al", "Al", "As", "Al", "Al", "Al", "Al", "As", "Al", "As", "Al", "As", "Al", "As", "As", "Sn", "Sn", "Sn", "Sn", "Sn", "Sn", "Sn", "Sn", "Sn", "Sn", "Sn", "Sn", "V", "V", "V", "V", "V", "V", "V", "V", "Sn", "Sn", "Sn", "Sn", "Sn", "Sn", "Sn", "Sn", "Sn", "Sn", "Sn", "Sn", "Sn", "Sn", "Sn", "Sn", "V", "V", "V", "V", "V", "V", "V", "V", "Sn", "Sn", "Sn", "Sn", "Sn", "Sn", "Sn", "Sn", "Sn", "Sn", "Sn", "Sn"], "cartesian_positions_angstrom": [[-7.559, 0.649, -19.58], [-12.552, 3.479, -19.499], [-2.616, 3.594, -19.4], [-17.59, 0.787, -19.09], [-7.697, 3.464, -18.825], [-9.949, 2.138, -18.824], [-12.553, 0.631, -18.714], [-2.79, 0.705, -18.591], [-5.113, 5.02, -18.625], [-17.73, 3.584, -18.463], [-14.832, 5.004, -18.502], [-0.012, 2.332, -18.381], [-0.186, 5.2, -18.052], [-10.054, 4.954, -18.255], [-5.154, 2.185, -18.13], [-14.984, 2.107, -17.964], [-11.529, 2.228, -16.589], [-8.346, 1.847, -16.653], [-2.041, 2.277, -16.375], [-6.961, 4.704, -16.461], [-12.96, 4.873, -16.384], [-3.688, 4.776, -16.328], [-16.258, 4.534, -16.274], [-19.06, 3.268, -15.908], [-14.155, 1.683, -14.189], [-5.88, 1.679, -14.17], [-10.074, 1.414, -14.193], [-18.134, 1.429, -14.068], [-19.894, 5.396, -14.08], [-1.836, 1.225, -13.954], [-7.805, 5.838, -14.078], [-12.252, 5.838, -13.944], [-16.027, 5.836, -13.919], [-4.03, 5.794, -13.871], [-10.039, 2.891, -12.17], [-14.098, 2.854, -12.067], [-1.945, 2.802, -12.04], [-5.995, 2.842, -12.06], [-8.006, 4.286, -12.138], [-18.065, 2.783, -12.008], [-12.077, 4.27, -12.076], [-16.1, 4.277, -12.017], [-3.97, 4.221, -12.009], [-20.033, 4.211, -11.959], [-10.03, 1.455, -10.125], [-14.048, 1.428, -10.05], [-6.022, 1.411, -10.05], [-2.004, 1.405, -10.02], [-18.044, 1.4, -9.993], [-8.037, 5.679, -10.087], [-12.034, 5.694, -10.058], [-4.01, 5.663, -10.017], [-16.043, 5.668, -9.999], [-20.061, 5.679, -9.995], [-10.03, 2.832, -8.057], [-6.034, 2.831, -8.038], [-14.031, 2.835, -8.032], [-2.011, 2.838, -8.022], [-18.054, 2.844, -8.012], [-8.034, 4.268, -8.056], [-12.029, 4.268, -8.046], [-4.022, 4.246, -8.015], [-16.041, 4.244, -8.009], [-20.068, 4.246, -8.01], [-12.041, 0.0, -6.021], [-14.048, 1.419, -6.021], [-8.028, 0.0, -6.021], [-10.034, 1.419, -6.021], [-4.014, 0.0, -6.021], [-6.021, 1.419, -6.021], [0.0, 0.0, -6.021], [-2.007, 1.419, -6.021], [-16.055, 0.0, -6.021], [-18.062, 1.419, -6.021], [-10.034, 2.838, -4.014], [-12.041, 4.257, -4.014], [-6.021, 2.838, -4.014], [-8.028, 4.257, -4.014], [-2.007, 2.838, -4.014], [-4.014, 4.257, -4.014], [-18.062, 2.838, -4.014], [0.0, 4.257, -4.014], [-14.048, 2.838, -4.014], [-16.055, 4.257, -4.014], [-8.028, 0.0, -2.007], [-10.034, 1.419, -2.007], [-4.014, 0.0, -2.007], [-6.021, 1.419, -2.007], [0.0, 0.0, -2.007], [-2.007, 1.419, -2.007], [-16.055, 0.0, -2.007], [-18.062, 1.419, -2.007], [-12.041, 0.0, -2.007], [-14.048, 1.419, -2.007], [-6.021, 2.838, 0.0], [-8.028, 4.257, 0.0], [-2.007, 2.838, 0.0], [-4.014, 4.257, 0.0], [-18.062, 2.838, 0.0], [0.0, 4.257, 0.0], [-14.048, 2.838, 0.0], [-16.055, 4.257, 0.0], [-10.034, 2.838, 0.0], [-12.041, 4.257, 0.0], [-4.014, 0.0, 2.007], [-6.021, 1.419, 2.007], [0.0, 0.0, 2.007], [-2.007, 1.419, 2.007], [-16.055, 0.0, 2.007], [-18.062, 1.419, 2.007], [-12.041, 0.0, 2.007], [-14.048, 1.419, 2.007], [-8.028, 0.0, 2.007], [-10.034, 1.419, 2.007], [-2.007, 2.838, 4.014], [-4.014, 4.257, 4.014], [-18.062, 2.838, 4.014], [0.0, 4.257, 4.014], [-14.048, 2.838, 4.014], [-16.055, 4.257, 4.014], [-10.034, 2.838, 4.014], [-12.041, 4.257, 4.014], [-6.021, 2.838, 4.014], [-8.028, 4.257, 4.014], [0.0, 0.0, 6.021], [-2.007, 1.419, 6.021], [-16.055, 0.0, 6.021], [-18.062, 1.419, 6.021], [-12.041, 0.0, 6.021], [-14.048, 1.419, 6.021], [-8.028, 0.0, 6.021], [-10.034, 1.419, 6.021], [-4.014, 0.0, 6.021], [-6.021, 1.419, 6.021], [-12.05, 4.245, 8.004], [-8.024, 4.25, 8.003], [-3.998, 4.25, 8.026], [-16.078, 4.26, 8.045], [0.002, 4.258, 8.063], [-10.037, 2.844, 8.01], [-14.068, 2.848, 8.013], [-6.011, 2.844, 8.019], [-18.076, 2.819, 8.057], [-1.992, 2.819, 8.055], [-12.047, 5.689, 9.976], [-8.031, 5.696, 9.975], [-4.011, 5.681, 10.018], [-16.066, 5.682, 10.055], [-0.004, 5.622, 10.12], [-14.053, 1.417, 10.006], [-10.046, 1.426, 10.004], [-6.019, 1.425, 10.027], [-1.991, 1.401, 10.093], [-18.086, 1.411, 10.114], [-8.053, 4.255, 11.952], [-12.059, 4.316, 11.996], [-4.022, 4.248, 12.01], [-16.028, 4.223, 12.053], [-14.025, 2.831, 12.002], [-10.069, 2.877, 11.993], [-6.029, 2.855, 12.031], [-0.017, 4.202, 12.195], [-18.024, 2.806, 12.157], [-2.061, 2.772, 12.148], [-8.208, 5.877, 13.743], [-11.895, 0.236, 13.861], [-6.066, 1.339, 13.984], [-0.156, 5.758, 14.118], [-13.993, 1.492, 14.05], [-4.053, 5.528, 14.094], [-17.901, 1.221, 14.141], [-15.738, 5.449, 14.154], [-10.038, 1.758, 14.13], [-2.204, 1.514, 14.281], [-14.489, 3.452, 15.919], [-3.896, 3.413, 15.995], [-11.667, 4.732, 16.249], [-1.274, 4.732, 16.421], [-8.432, 5.032, 16.274], [-6.896, 2.414, 16.315], [-17.296, 2.411, 16.481], [-18.412, 5.036, 16.62], [-10.254, 2.381, 17.83], [-5.219, 5.409, 18.002], [-0.2, 2.466, 18.198], [-15.378, 5.44, 18.195], [-5.012, 2.557, 18.423], [-15.276, 2.564, 18.493], [-10.132, 5.278, 18.426], [-13.014, 3.805, 18.472], [-7.813, 0.933, 18.503], [-2.76, 3.865, 18.614], [-17.937, 0.988, 18.753], [-0.108, 5.379, 18.772], [-12.764, 1.039, 19.119], [-2.698, 1.056, 19.279], [-7.708, 3.809, 19.284], [-17.791, 3.855, 19.565], [-14.463, 3.836, 20.861], [-9.469, 1.019, 20.758], [-4.404, 3.894, 20.854], [-19.458, 1.072, 21.091], [-16.167, 1.1, 20.977], [-11.157, 3.871, 20.657], [-6.088, 1.104, 20.731], [-1.115, 3.933, 20.943], [-17.81, 3.881, 22.547], [-12.805, 0.995, 22.281], [-7.723, 3.856, 22.279], [-2.702, 1.072, 22.382], [-15.288, 5.175, 23.13], [-10.292, 2.53, 22.922], [-5.254, 5.418, 23.009], [-0.257, 2.61, 23.203], [-15.304, 2.583, 23.235], [-10.285, 5.172, 23.004], [-5.258, 2.356, 23.096], [-0.248, 5.224, 23.293], [-17.79, 1.046, 24.048], [-12.756, 3.847, 23.788], [-7.802, 1.008, 23.692], [-2.801, 3.895, 23.884], [-16.115, 3.924, 25.554], [-11.1, 1.006, 25.206], [-6.093, 3.883, 25.275], [-1.123, 1.139, 25.472], [-14.419, 1.01, 25.36], [-9.394, 3.84, 25.192], [-4.427, 1.022, 25.348], [-19.472, 3.901, 25.54]]}, "structure_relaxed_in_r2scan": {"lattice_angstrom": [[0.0, 5.676, 0.0], [-20.069, 0.0, 0.0], [-0.212, 0.389, 46.213]], "species": ["Sn", "Sn", "Sn", "Sn", "V", "V", "V", "V", "V", "V", "V", "V", "Sn", "Sn", "Sn", "Sn", "Sn", "Sn", "Sn", "Sn", "Sn", "Sn", "Sn", "Sn", "As", "As", "As", "As", "Al", "As", "Al", "Al", "Al", "Al", "Al", "Al", "Al", "Al", "As", "Al", "As", "As", "As", "As", "As", "As", "As", "As", "As", "Al", "Al", "Al", "Al", "Al", "Al", "Al", "Al", "Al", "Al", "As", "As", "As", "As", "As", "Al", "As", "Al", "As", "Al", "As", "Al", "As", "Al", "As", "Al", "As", "Al", "As", "Al", "As", "Al", "As", "Al", "As", "Al", "As", "Al", "As", "Al", "As", "Al", "As", "Al", "As", "Al", "As", "Al", "As", "Al", "As", "Al", "As", "Al", "As", "Al", "As", "Al", "As", "Al", "As", "Al", "As", "Al", "As", "Al", "As", "Al", "As", "Al", "As", "Al", "As", "Al", "As", "Al", "As", "Al", "As", "Al", "As", "Al", "As", "Al", "As", "As", "As", "As", "As", "As", "Al", "Al", "Al", "Al", "Al", "Al", "Al", "Al", "Al", "Al", "As", "As", "As", "As", "As", "As", "As", "As", "As", "Al", "Al", "Al", "As", "Al", "Al", "Al", "Al", "As", "Al", "As", "Al", "As", "Al", "As", "As", "Sn", "Sn", "Sn", "Sn", "Sn", "Sn", "Sn", "Sn", "Sn", "Sn", "Sn", "Sn", "V", "V", "V", "V", "V", "V", "V", "V", "Sn", "Sn", "Sn", "Sn", "Sn", "Sn", "Sn", "Sn", "Sn", "Sn", "Sn", "Sn", "Sn", "Sn", "Sn", "Sn", "V", "V", "V", "V", "V", "V", "V", "V", "Sn", "Sn", "Sn", "Sn", "Sn", "Sn", "Sn", "Sn", "Sn", "Sn", "Sn", "Sn"], "cartesian_positions_angstrom": [[-7.476, 0.499, -19.562], [-12.403, 3.305, -19.51], [-2.588, 3.437, -19.394], [-17.478, 0.619, -18.77], [-7.567, 3.341, -18.835], [-9.859, 1.962, -18.845], [-12.369, 0.454, -18.66], [-2.714, 0.535, -18.542], [-5.083, 4.827, -18.612], [-17.594, 3.403, -18.459], [-14.658, 4.786, -18.432], [0.102, 2.202, -18.33], [-0.178, 5.017, -18.01], [-9.94, 4.746, -18.164], [-5.059, 2.005, -18.007], [-14.732, 1.923, -17.802], [-11.378, 2.124, -16.559], [-8.199, 1.703, -16.714], [-2.013, 2.238, -16.373], [-6.876, 4.579, -16.414], [-12.817, 4.65, -16.316], [-3.613, 4.644, -16.299], [-16.188, 4.519, -16.24], [-18.983, 3.22, -15.848], [-14.144, 1.709, -14.194], [-5.896, 1.656, -14.187], [-10.082, 1.304, -14.149], [-18.119, 1.436, -13.999], [-19.878, 5.392, -14.061], [-1.824, 1.197, -13.944], [-7.803, 5.778, -14.084], [-12.282, 5.804, -13.918], [-16.001, 5.857, -13.9], [-4.031, 5.775, -13.909], [-10.054, 2.862, -12.174], [-14.107, 2.857, -12.059], [-1.951, 2.797, -12.045], [-6.002, 2.824, -12.074], [-8.019, 4.262, -12.123], [-18.069, 2.813, -11.962], [-12.087, 4.25, -12.037], [-16.099, 4.296, -12.0], [-3.98, 4.213, -12.024], [-20.046, 4.218, -11.936], [-10.033, 1.451, -10.114], [-14.05, 1.426, -10.045], [-6.027, 1.399, -10.058], [-2.016, 1.41, -10.019], [-18.052, 1.406, -9.972], [-8.044, 5.669, -10.088], [-12.034, 5.692, -10.046], [-4.011, 5.654, -10.034], [-16.049, 5.681, -9.988], [-20.07, 5.695, -9.988], [-10.028, 2.833, -8.058], [-6.034, 2.823, -8.048], [-14.032, 2.836, -8.032], [-2.018, 2.841, -8.024], [-18.059, 2.854, -8.005], [-8.031, 4.265, -8.051], [-12.03, 4.265, -8.035], [-4.028, 4.25, -8.019], [-16.041, 4.247, -8.005], [-20.076, 4.251, -8.009], [-12.041, 0.0, -6.021], [-14.048, 1.419, -6.021], [-8.028, 0.0, -6.021], [-10.034, 1.419, -6.021], [-4.014, 0.0, -6.021], [-6.021, 1.419, -6.021], [0.0, 0.0, -6.021], [-2.007, 1.419, -6.021], [-16.055, 0.0, -6.021], [-18.062, 1.419, -6.021], [-10.034, 2.838, -4.014], [-12.041, 4.257, -4.014], [-6.021, 2.838, -4.014], [-8.028, 4.257, -4.014], [-2.007, 2.838, -4.014], [-4.014, 4.257, -4.014], [-18.062, 2.838, -4.014], [0.0, 4.257, -4.014], [-14.048, 2.838, -4.014], [-16.055, 4.257, -4.014], [-8.028, 0.0, -2.007], [-10.034, 1.419, -2.007], [-4.014, 0.0, -2.007], [-6.021, 1.419, -2.007], [0.0, 0.0, -2.007], [-2.007, 1.419, -2.007], [-16.055, 0.0, -2.007], [-18.062, 1.419, -2.007], [-12.041, 0.0, -2.007], [-14.048, 1.419, -2.007], [-6.021, 2.838, 0.0], [-8.028, 4.257, 0.0], [-2.007, 2.838, 0.0], [-4.014, 4.257, 0.0], [-18.062, 2.838, 0.0], [0.0, 4.257, 0.0], [-14.048, 2.838, 0.0], [-16.055, 4.257, 0.0], [-10.034, 2.838, 0.0], [-12.041, 4.257, 0.0], [-4.014, 0.0, 2.007], [-6.021, 1.419, 2.007], [0.0, 0.0, 2.007], [-2.007, 1.419, 2.007], [-16.055, 0.0, 2.007], [-18.062, 1.419, 2.007], [-12.041, 0.0, 2.007], [-14.048, 1.419, 2.007], [-8.028, 0.0, 2.007], [-10.034, 1.419, 2.007], [-2.007, 2.838, 4.014], [-4.014, 4.257, 4.014], [-18.062, 2.838, 4.014], [0.0, 4.257, 4.014], [-14.048, 2.838, 4.014], [-16.055, 4.257, 4.014], [-10.034, 2.838, 4.014], [-12.041, 4.257, 4.014], [-6.021, 2.838, 4.014], [-8.028, 4.257, 4.014], [0.0, 0.0, 6.021], [-2.007, 1.419, 6.021], [-16.055, 0.0, 6.021], [-18.062, 1.419, 6.021], [-12.041, 0.0, 6.021], [-14.048, 1.419, 6.021], [-8.028, 0.0, 6.021], [-10.034, 1.419, 6.021], [-4.014, 0.0, 6.021], [-6.021, 1.419, 6.021], [-12.046, 4.25, 8.004], [-8.026, 4.259, 8.005], [-4.0, 4.257, 8.029], [-16.077, 4.259, 8.039], [-0.002, 4.254, 8.055], [-10.034, 2.845, 8.011], [-14.063, 2.853, 8.007], [-6.015, 2.848, 8.02], [-18.075, 2.823, 8.05], [-2.0, 2.821, 8.052], [-12.041, 5.7, 9.972], [-8.028, 5.699, 9.984], [-4.023, 5.688, 10.025], [-16.061, 5.68, 10.046], [-0.003, 5.621, 10.104], [-14.053, 1.416, 9.989], [-10.041, 1.437, 10.01], [-6.024, 1.436, 10.028], [-1.992, 1.394, 10.082], [-18.084, 1.4, 10.089], [-8.05, 4.275, 11.962], [-12.06, 4.333, 11.983], [-4.034, 4.241, 12.0], [-16.032, 4.209, 12.032], [-14.018, 2.835, 11.976], [-10.066, 2.902, 11.991], [-6.041, 2.846, 12.048], [-0.008, 4.192, 12.162], [-18.02, 2.78, 12.134], [-2.071, 2.782, 12.122], [-8.237, 5.89, 13.78], [-11.866, 0.254, 13.85], [-6.058, 1.318, 13.993], [-0.127, 5.73, 14.097], [-13.993, 1.479, 14.01], [-4.046, 5.497, 14.098], [-17.871, 1.17, 14.112], [-15.708, 5.394, 14.154], [-10.04, 1.817, 14.132], [-2.187, 1.495, 14.247], [-14.43, 3.378, 15.91], [-3.811, 3.305, 15.974], [-11.66, 4.792, 16.266], [-1.234, 4.727, 16.397], [-8.341, 4.879, 16.239], [-6.881, 2.36, 16.356], [-17.274, 2.318, 16.464], [-18.356, 4.95, 16.663], [-10.124, 2.244, 17.736], [-5.178, 5.284, 17.966], [-0.133, 2.347, 18.2], [-15.329, 5.363, 18.161], [-4.913, 2.444, 18.419], [-15.243, 2.49, 18.48], [-10.072, 5.13, 18.389], [-12.946, 3.712, 18.504], [-7.754, 0.773, 18.467], [-2.599, 3.768, 18.638], [-17.884, 0.918, 18.716], [-0.087, 5.251, 18.782], [-12.726, 0.965, 19.045], [-2.645, 0.954, 19.211], [-7.641, 3.681, 19.287], [-17.731, 3.781, 19.574], [-14.435, 3.782, 20.855], [-9.379, 0.89, 20.705], [-4.319, 3.801, 20.795], [-19.35, 0.962, 21.067], [-16.129, 0.999, 20.937], [-11.097, 3.731, 20.644], [-6.007, 0.949, 20.711], [-1.018, 3.78, 20.984], [-17.744, 3.8, 22.509], [-12.767, 0.906, 22.25], [-7.674, 3.751, 22.215], [-2.64, 0.994, 22.354], [-15.239, 5.15, 23.14], [-10.231, 2.337, 22.886], [-5.171, 5.233, 22.985], [-0.166, 2.438, 23.227], [-15.244, 2.399, 23.202], [-10.229, 5.116, 22.923], [-5.18, 2.346, 23.026], [-0.161, 5.207, 23.269], [-17.732, 0.96, 23.981], [-12.701, 3.747, 23.78], [-7.725, 0.911, 23.655], [-2.709, 3.817, 23.897], [-15.994, 3.791, 25.524], [-11.034, 0.871, 25.157], [-6.031, 3.784, 25.229], [-1.12, 1.043, 25.449], [-14.337, 0.909, 25.364], [-9.359, 3.75, 25.112], [-4.407, 0.947, 25.3], [-19.423, 3.844, 25.512]]}}, {"contact_face": "(001)", "contact_strains_percent": [6.6, 3.1], "area_angstrom2": 113.9, "formula": "Al75As75Sn56V24", "electron_barrier_eV": 1.23, "hole_barrier_eV": 0.76, "interface_energy_J_per_m2": 0.92, "k_mesh": [6, 2, 1], "largest_force_eV_per_angstrom": 0.049, "relaxation_settled": true, "thickest_mixed_layer_angstrom": 0.0, "contact_atoms": 80, "contact_atoms_over_3.6_angstrom_from_the_semiconductors": 64, "structure_from_the_learned_potential": {"lattice_angstrom": [[0.0, 5.676, 0.0], [-20.069, 0.0, 0.0], [6.482, -1.434, 46.332]], "species": ["Sn", "Sn", "Sn", "Sn", "V", "V", "V", "V", "V", "V", "V", "V", "Sn", "Sn", "Sn", "Sn", "Sn", "Sn", "Sn", "Sn", "Sn", "Sn", "Sn", "Sn", "As", "As", "As", "As", "Al", "Al", "As", "Al", "Al", "Al", "Al", "As", "Al", "Al", "Al", "Al", "As", "As", "As", "As", "As", "As", "As", "As", "As", "Al", "Al", "Al", "Al", "Al", "Al", "Al", "Al", "Al", "Al", "As", "As", "As", "As", "As", "Al", "As", "Al", "As", "Al", "As", "Al", "As", "Al", "As", "Al", "As", "Al", "As", "Al", "As", "Al", "As", "Al", "As", "Al", "As", "Al", "As", "Al", "As", "Al", "As", "Al", "As", "Al", "As", "Al", "As", "Al", "As", "Al", "As", "Al", "As", "Al", "As", "Al", "As", "Al", "As", "Al", "As", "Al", "As", "Al", "As", "Al", "As", "Al", "As", "Al", "As", "Al", "As", "Al", "As", "Al", "As", "Al", "As", "Al", "As", "Al", "As", "As", "As", "As", "As", "As", "Al", "Al", "Al", "Al", "Al", "Al", "Al", "Al", "Al", "Al", "As", "As", "As", "As", "As", "As", "As", "As", "As", "Al", "Al", "Al", "As", "Al", "Al", "Al", "Al", "Al", "As", "Al", "Al", "As", "As", "As", "As", "Sn", "Sn", "Sn", "Sn", "Sn", "Sn", "Sn", "Sn", "Sn", "Sn", "Sn", "Sn", "V", "V", "V", "V", "V", "V", "V", "V", "Sn", "Sn", "Sn", "Sn", "Sn", "Sn", "Sn", "Sn", "Sn", "Sn", "Sn", "Sn", "Sn", "Sn", "Sn", "Sn", "V", "V", "V", "V", "V", "V", "V", "V", "Sn", "Sn", "Sn", "Sn", "Sn", "Sn", "Sn", "Sn", "Sn", "Sn", "Sn", "Sn"], "cartesian_positions_angstrom": [[-11.546, 0.616, -19.518], [-16.586, 3.474, -19.43], [-6.595, 3.559, -19.452], [-1.543, 0.772, -19.156], [-13.955, 2.122, -18.793], [-11.684, 3.425, -18.713], [-9.072, 4.988, -18.684], [-16.602, 0.624, -18.609], [-18.899, 5.0, -18.545], [-6.759, 0.671, -18.572], [-4.02, 2.304, -18.503], [-1.706, 3.565, -18.445], [-4.191, 5.155, -18.147], [-14.072, 4.927, -18.166], [-9.13, 2.142, -18.133], [-19.06, 2.095, -17.926], [-12.358, 1.786, -16.603], [-15.572, 2.218, -16.547], [-6.039, 2.255, -16.402], [-10.904, 4.642, -16.411], [-17.017, 4.855, -16.343], [-7.647, 4.77, -16.349], [-0.228, 4.528, -16.283], [-3.034, 3.258, -15.943], [-18.174, 1.675, -14.171], [-9.887, 1.688, -14.164], [-14.09, 1.404, -14.175], [-2.09, 1.427, -14.09], [-3.85, 5.391, -14.092], [-11.8, 5.836, -14.073], [-5.849, 1.226, -13.966], [0.017, 5.829, -13.926], [-16.276, 5.828, -13.915], [-8.041, 5.787, -13.891], [-14.05, 2.89, -12.16], [-12.017, 4.287, -12.134], [-18.121, 2.852, -12.055], [-10.003, 2.847, -12.052], [-5.959, 2.802, -12.05], [-2.018, 2.777, -12.022], [-16.093, 4.26, -12.058], [-0.054, 4.274, -12.021], [-7.98, 4.227, -12.016], [-3.98, 4.211, -11.968], [-14.044, 1.454, -10.12], [-10.034, 1.413, -10.049], [-18.067, 1.425, -10.043], [-6.018, 1.409, -10.027], [-1.992, 1.402, -10.001], [-12.048, 5.681, -10.083], [-16.05, 5.695, -10.049], [-8.021, 5.666, -10.021], [-20.063, 5.666, -10.002], [-4.007, 5.679, -10.002], [-14.043, 2.834, -8.054], [-10.046, 2.833, -8.037], [-18.048, 2.837, -8.03], [-6.024, 2.838, -8.024], [-2.002, 2.843, -8.015], [-12.047, 4.269, -8.055], [-16.044, 4.266, -8.041], [-8.033, 4.248, -8.018], [-4.013, 4.249, -8.013], [-20.058, 4.244, -8.01], [-12.041, 0.0, -6.021], [-14.048, 1.419, -6.021], [-8.028, 0.0, -6.021], [-10.034, 1.419, -6.021], [-4.014, 0.0, -6.021], [-6.021, 1.419, -6.021], [0.0, 0.0, -6.021], [-2.007, 1.419, -6.021], [-16.055, 0.0, -6.021], [-18.062, 1.419, -6.021], [-10.034, 2.838, -4.014], [-12.041, 4.257, -4.014], [-6.021, 2.838, -4.014], [-8.028, 4.257, -4.014], [-2.007, 2.838, -4.014], [-4.014, 4.257, -4.014], [-18.062, 2.838, -4.014], [0.0, 4.257, -4.014], [-14.048, 2.838, -4.014], [-16.055, 4.257, -4.014], [-8.028, 0.0, -2.007], [-10.034, 1.419, -2.007], [-4.014, 0.0, -2.007], [-6.021, 1.419, -2.007], [0.0, 0.0, -2.007], [-2.007, 1.419, -2.007], [-16.055, 0.0, -2.007], [-18.062, 1.419, -2.007], [-12.041, 0.0, -2.007], [-14.048, 1.419, -2.007], [-6.021, 2.838, 0.0], [-8.028, 4.257, 0.0], [-2.007, 2.838, 0.0], [-4.014, 4.257, 0.0], [-18.062, 2.838, 0.0], [0.0, 4.257, 0.0], [-14.048, 2.838, 0.0], [-16.055, 4.257, 0.0], [-10.034, 2.838, 0.0], [-12.041, 4.257, 0.0], [-4.014, 0.0, 2.007], [-6.021, 1.419, 2.007], [0.0, 0.0, 2.007], [-2.007, 1.419, 2.007], [-16.055, 0.0, 2.007], [-18.062, 1.419, 2.007], [-12.041, 0.0, 2.007], [-14.048, 1.419, 2.007], [-8.028, 0.0, 2.007], [-10.034, 1.419, 2.007], [-2.007, 2.838, 4.014], [-4.014, 4.257, 4.014], [-18.062, 2.838, 4.014], [0.0, 4.257, 4.014], [-14.048, 2.838, 4.014], [-16.055, 4.257, 4.014], [-10.034, 2.838, 4.014], [-12.041, 4.257, 4.014], [-6.021, 2.838, 4.014], [-8.028, 4.257, 4.014], [0.0, 0.0, 6.021], [-2.007, 1.419, 6.021], [-16.055, 0.0, 6.021], [-18.062, 1.419, 6.021], [-12.041, 0.0, 6.021], [-14.048, 1.419, 6.021], [-8.028, 0.0, 6.021], [-10.034, 1.419, 6.021], [-4.014, 0.0, 6.021], [-6.021, 1.419, 6.021], [-20.069, 4.246, 8.01], [-16.044, 4.246, 8.013], [-4.023, 4.242, 8.011], [-12.034, 4.269, 8.047], [-8.038, 4.265, 8.05], [-18.056, 2.843, 8.015], [-2.012, 2.837, 8.022], [-14.035, 2.836, 8.034], [-6.037, 2.83, 8.038], [-10.036, 2.832, 8.056], [-20.065, 5.676, 9.997], [-16.051, 5.667, 10.008], [-4.014, 5.657, 10.012], [-12.042, 5.693, 10.063], [-8.043, 5.678, 10.075], [-18.05, 1.4, 9.999], [-2.01, 1.4, 10.017], [-14.056, 1.428, 10.053], [-6.026, 1.405, 10.047], [-10.038, 1.453, 10.123], [-20.044, 4.203, 11.959], [-3.976, 4.212, 11.999], [-16.114, 4.277, 12.031], [-12.084, 4.272, 12.088], [-18.077, 2.777, 12.018], [-1.951, 2.79, 12.037], [-5.998, 2.835, 12.054], [-8.009, 4.278, 12.118], [-14.112, 2.857, 12.066], [-10.043, 2.892, 12.16], [-4.047, 5.778, 13.864], [-12.282, 5.836, 13.961], [-16.052, 5.827, 13.945], [-1.85, 1.207, 13.946], [-7.817, 5.835, 14.042], [-19.916, 5.375, 14.084], [-18.163, 1.415, 14.074], [-10.083, 1.411, 14.181], [-5.894, 1.675, 14.17], [-14.181, 1.685, 14.184], [-19.093, 3.245, 15.929], [-16.289, 4.522, 16.31], [-3.672, 4.738, 16.304], [-6.986, 4.643, 16.39], [-13.053, 4.861, 16.384], [-2.043, 2.246, 16.371], [-11.669, 2.23, 16.612], [-8.462, 1.78, 16.58], [-15.08, 2.098, 18.031], [-5.168, 2.121, 18.045], [-10.129, 4.92, 18.192], [-0.203, 5.126, 18.106], [-17.756, 3.541, 18.449], [-0.013, 2.276, 18.472], [-2.777, 0.648, 18.52], [-14.923, 4.995, 18.612], [-12.658, 0.618, 18.672], [-5.123, 4.966, 18.621], [-7.755, 3.409, 18.693], [-10.023, 2.105, 18.821], [-17.63, 0.74, 19.17], [-2.627, 3.534, 19.389], [-7.586, 0.608, 19.48], [-12.617, 3.473, 19.524], [-9.326, 3.507, 21.027], [-4.259, 0.695, 20.881], [-19.277, 3.576, 20.842], [-14.308, 0.716, 20.962], [-5.948, 3.529, 20.887], [-0.94, 0.812, 20.821], [-16.003, 3.615, 20.855], [-11.007, 0.689, 21.004], [-7.609, 0.677, 22.472], [-2.527, 3.542, 22.379], [-17.612, 0.733, 22.344], [-12.674, 3.542, 22.544], [-5.066, 2.118, 23.079], [-0.056, 5.005, 23.066], [-15.169, 2.155, 23.163], [-10.163, 4.944, 23.191], [-7.603, 3.529, 23.185], [-2.553, 0.722, 23.144], [-17.635, 3.588, 23.192], [-12.69, 0.71, 23.296], [-10.136, 2.102, 23.915], [-5.048, 4.941, 23.802], [-0.029, 2.145, 23.866], [-15.18, 4.994, 24.002], [-6.753, 2.094, 25.312], [-1.731, 4.963, 25.356], [-16.811, 2.14, 25.45], [-11.819, 4.965, 25.477], [-3.422, 2.13, 25.367], [-18.529, 5.064, 25.435], [-13.524, 2.157, 25.561], [-8.44, 4.947, 25.387]]}, "structure_relaxed_in_r2scan": {"lattice_angstrom": [[0.0, 5.676, 0.0], [-20.069, 0.0, 0.0], [6.456, -1.385, 46.31]], "species": ["Sn", "Sn", "Sn", "Sn", "V", "V", "V", "V", "V", "V", "V", "V", "Sn", "Sn", "Sn", "Sn", "Sn", "Sn", "Sn", "Sn", "Sn", "Sn", "Sn", "Sn", "As", "As", "As", "As", "Al", "Al", "As", "Al", "Al", "Al", "Al", "As", "Al", "Al", "Al", "Al", "As", "As", "As", "As", "As", "As", "As", "As", "As", "Al", "Al", "Al", "Al", "Al", "Al", "Al", "Al", "Al", "Al", "As", "As", "As", "As", "As", "Al", "As", "Al", "As", "Al", "As", "Al", "As", "Al", "As", "Al", "As", "Al", "As", "Al", "As", "Al", "As", "Al", "As", "Al", "As", "Al", "As", "Al", "As", "Al", "As", "Al", "As", "Al", "As", "Al", "As", "Al", "As", "Al", "As", "Al", "As", "Al", "As", "Al", "As", "Al", "As", "Al", "As", "Al", "As", "Al", "As", "Al", "As", "Al", "As", "Al", "As", "Al", "As", "Al", "As", "Al", "As", "Al", "As", "Al", "As", "Al", "As", "As", "As", "As", "As", "As", "Al", "Al", "Al", "Al", "Al", "Al", "Al", "Al", "Al", "Al", "As", "As", "As", "As", "As", "As", "As", "As", "As", "Al", "Al", "Al", "As", "Al", "Al", "Al", "Al", "Al", "As", "Al", "Al", "As", "As", "As", "As", "Sn", "Sn", "Sn", "Sn", "Sn", "Sn", "Sn", "Sn", "Sn", "Sn", "Sn", "Sn", "V", "V", "V", "V", "V", "V", "V", "V", "Sn", "Sn", "Sn", "Sn", "Sn", "Sn", "Sn", "Sn", "Sn", "Sn", "Sn", "Sn", "Sn", "Sn", "Sn", "Sn", "V", "V", "V", "V", "V", "V", "V", "V", "Sn", "Sn", "Sn", "Sn", "Sn", "Sn", "Sn", "Sn", "Sn", "Sn", "Sn", "Sn"], "cartesian_positions_angstrom": [[-11.525, 0.568, -19.505], [-16.47, 3.426, -19.433], [-6.653, 3.492, -19.502], [-1.498, 0.679, -18.645], [-13.916, 2.031, -18.831], [-11.617, 3.396, -18.753], [-9.112, 4.916, -18.695], [-16.44, 0.561, -18.583], [-18.807, 4.892, -18.477], [-6.759, 0.596, -18.566], [-3.939, 2.231, -18.489], [-1.651, 3.463, -18.447], [-4.282, 5.026, -18.138], [-13.996, 4.818, -18.09], [-9.085, 2.086, -18.049], [-18.807, 2.03, -17.83], [-12.218, 1.765, -16.648], [-15.467, 2.188, -16.512], [-6.046, 2.273, -16.43], [-10.92, 4.618, -16.395], [-16.898, 4.758, -16.317], [-7.586, 4.742, -16.368], [-0.197, 4.501, -16.233], [-2.995, 3.283, -15.889], [-18.215, 1.728, -14.193], [-9.934, 1.692, -14.18], [-14.13, 1.334, -14.143], [-2.109, 1.456, -14.056], [-3.874, 5.42, -14.068], [-11.833, 5.811, -14.077], [-5.878, 1.234, -13.98], [0.011, 5.859, -13.903], [-16.346, 5.842, -13.895], [-8.079, 5.791, -13.938], [-14.086, 2.887, -12.167], [-12.051, 4.288, -12.12], [-18.149, 2.872, -12.055], [-10.03, 2.855, -12.065], [-5.99, 2.811, -12.057], [-2.042, 2.81, -11.993], [-16.124, 4.269, -12.038], [-0.076, 4.303, -12.0], [-8.008, 4.241, -12.038], [-4.012, 4.227, -11.952], [-14.062, 1.464, -10.115], [-10.048, 1.417, -10.058], [-18.083, 1.438, -10.044], [-6.039, 1.422, -10.028], [-2.011, 1.415, -9.988], [-12.068, 5.687, -10.082], [-16.064, 5.706, -10.042], [-8.035, 5.669, -10.037], [-20.08, 5.687, -9.988], [-4.028, 5.699, -9.996], [-14.051, 2.839, -8.053], [-10.053, 2.831, -8.042], [-18.057, 2.842, -8.028], [-6.038, 2.843, -8.024], [-2.015, 2.853, -8.008], [-12.053, 4.272, -8.054], [-16.053, 4.272, -8.038], [-8.045, 4.256, -8.026], [-4.028, 4.257, -8.014], [-20.068, 4.25, -8.008], [-12.041, 0.0, -6.021], [-14.048, 1.419, -6.021], [-8.028, 0.0, -6.021], [-10.034, 1.419, -6.021], [-4.014, 0.0, -6.021], [-6.021, 1.419, -6.021], [0.0, 0.0, -6.021], [-2.007, 1.419, -6.021], [-16.055, 0.0, -6.021], [-18.062, 1.419, -6.021], [-10.034, 2.838, -4.014], [-12.041, 4.257, -4.014], [-6.021, 2.838, -4.014], [-8.028, 4.257, -4.014], [-2.007, 2.838, -4.014], [-4.014, 4.257, -4.014], [-18.062, 2.838, -4.014], [0.0, 4.257, -4.014], [-14.048, 2.838, -4.014], [-16.055, 4.257, -4.014], [-8.028, 0.0, -2.007], [-10.034, 1.419, -2.007], [-4.014, 0.0, -2.007], [-6.021, 1.419, -2.007], [0.0, 0.0, -2.007], [-2.007, 1.419, -2.007], [-16.055, 0.0, -2.007], [-18.062, 1.419, -2.007], [-12.041, 0.0, -2.007], [-14.048, 1.419, -2.007], [-6.021, 2.838, 0.0], [-8.028, 4.257, 0.0], [-2.007, 2.838, 0.0], [-4.014, 4.257, 0.0], [-18.062, 2.838, 0.0], [0.0, 4.257, 0.0], [-14.048, 2.838, 0.0], [-16.055, 4.257, 0.0], [-10.034, 2.838, 0.0], [-12.041, 4.257, 0.0], [-4.014, 0.0, 2.007], [-6.021, 1.419, 2.007], [0.0, 0.0, 2.007], [-2.007, 1.419, 2.007], [-16.055, 0.0, 2.007], [-18.062, 1.419, 2.007], [-12.041, 0.0, 2.007], [-14.048, 1.419, 2.007], [-8.028, 0.0, 2.007], [-10.034, 1.419, 2.007], [-2.007, 2.838, 4.014], [-4.014, 4.257, 4.014], [-18.062, 2.838, 4.014], [0.0, 4.257, 4.014], [-14.048, 2.838, 4.014], [-16.055, 4.257, 4.014], [-10.034, 2.838, 4.014], [-12.041, 4.257, 4.014], [-6.021, 2.838, 4.014], [-8.028, 4.257, 4.014], [0.0, 0.0, 6.021], [-2.007, 1.419, 6.021], [-16.055, 0.0, 6.021], [-18.062, 1.419, 6.021], [-12.041, 0.0, 6.021], [-14.048, 1.419, 6.021], [-8.028, 0.0, 6.021], [-10.034, 1.419, 6.021], [-4.014, 0.0, 6.021], [-6.021, 1.419, 6.021], [-20.083, 4.257, 8.014], [-16.055, 4.255, 8.014], [-4.035, 4.254, 8.021], [-12.043, 4.276, 8.044], [-8.044, 4.273, 8.053], [-18.07, 2.854, 8.008], [-2.025, 2.845, 8.021], [-14.045, 2.844, 8.029], [-6.044, 2.832, 8.042], [-10.042, 2.84, 8.055], [-20.085, 5.701, 9.995], [-16.07, 5.69, 10.0], [-4.028, 5.67, 10.028], [-12.057, 5.712, 10.053], [-8.062, 5.691, 10.078], [-18.069, 1.419, 9.99], [-2.03, 1.421, 10.021], [-14.074, 1.446, 10.05], [-6.042, 1.418, 10.06], [-10.055, 1.47, 10.122], [-20.072, 4.229, 11.951], [-4.003, 4.238, 12.024], [-16.136, 4.312, 12.018], [-12.117, 4.286, 12.059], [-18.099, 2.816, 11.993], [-1.979, 2.813, 12.046], [-6.026, 2.856, 12.07], [-8.046, 4.289, 12.113], [-14.14, 2.88, 12.063], [-10.085, 2.898, 12.175], [-4.084, 5.798, 13.909], [-12.35, 5.851, 13.931], [-16.055, 5.868, 13.929], [-1.874, 1.224, 13.953], [-7.849, 5.821, 14.057], [-19.931, 5.415, 14.072], [-18.174, 1.46, 14.05], [-10.131, 1.359, 14.167], [-5.942, 1.694, 14.19], [-14.211, 1.742, 14.198], [-19.049, 3.274, 15.9], [-16.297, 4.589, 16.304], [-3.595, 4.737, 16.319], [-7.001, 4.648, 16.389], [-12.975, 4.807, 16.358], [-2.044, 2.282, 16.387], [-11.578, 2.214, 16.571], [-8.353, 1.778, 16.629], [-14.936, 2.037, 17.928], [-5.146, 2.085, 17.925], [-10.086, 4.827, 18.135], [-0.248, 5.086, 18.086], [-17.721, 3.474, 18.466], [0.036, 2.27, 18.466], [-2.8, 0.6, 18.505], [-14.834, 4.918, 18.549], [-12.518, 0.575, 18.653], [-5.166, 4.916, 18.615], [-7.718, 3.402, 18.73], [-10.007, 2.023, 18.867], [-17.611, 0.703, 19.006], [-2.686, 3.512, 19.396], [-7.575, 0.562, 19.451], [-12.537, 3.431, 19.529], [-9.331, 3.446, 21.042], [-4.25, 0.685, 20.849], [-19.253, 3.576, 20.823], [-14.286, 0.653, 20.904], [-5.89, 3.485, 20.893], [-0.899, 0.797, 20.817], [-15.976, 3.521, 20.784], [-11.018, 0.582, 21.038], [-7.636, 0.659, 22.496], [-2.485, 3.526, 22.343], [-17.659, 0.74, 22.313], [-12.658, 3.453, 22.516], [-5.008, 2.075, 23.077], [-0.002, 4.986, 23.064], [-15.18, 2.089, 23.116], [-10.18, 4.874, 23.231], [-7.612, 3.499, 23.142], [-2.516, 0.699, 23.106], [-17.614, 3.564, 23.184], [-12.746, 0.632, 23.327], [-10.172, 2.049, 23.94], [-5.019, 4.912, 23.737], [-0.013, 2.144, 23.902], [-15.196, 4.934, 23.719], [-6.756, 2.086, 25.281], [-1.696, 4.968, 25.345], [-16.799, 2.132, 25.455], [-11.835, 4.856, 25.494], [-3.38, 2.101, 25.331], [-18.469, 5.045, 25.424], [-13.531, 2.055, 25.599], [-8.418, 4.891, 25.355]]}}, {"contact_face": "(011)", "contact_strains_percent": [3.1, -3.9], "area_angstrom2": 113.9, "formula": "Al70As70Sn48V19", "electron_barrier_eV": 0.87, "hole_barrier_eV": 1.12, "interface_energy_J_per_m2": 1.08, "rough_electron_barriers_at_the_semiconductors_upper_and_lower_faces_from_the_field_in_its_middle_eV": [0.95, 0.79], "k_mesh": [6, 2, 1], "largest_force_eV_per_angstrom": 0.089, "relaxation_settled": true, "thickest_mixed_layer_angstrom": 0.0, "contact_atoms": 67, "contact_atoms_over_3.6_angstrom_from_the_semiconductors": 48, "structure_from_the_learned_potential": {"lattice_angstrom": [[0.0, 5.676, 0.0], [-20.069, 0.0, 0.0], [2.394, -0.018, 41.095]], "species": ["Sn", "Sn", "Sn", "Sn", "V", "V", "V", "V", "Sn", "Sn", "Sn", "Sn", "Sn", "Sn", "Sn", "Sn", "V", "V", "Sn", "Sn", "Sn", "Sn", "As", "As", "As", "Al", "Al", "Al", "Al", "As", "As", "Al", "Al", "Al", "Al", "As", "As", "Al", "As", "As", "Al", "As", "As", "As", "As", "As", "As", "Al", "Al", "Al", "Al", "Al", "Al", "Al", "Al", "Al", "Al", "As", "As", "As", "As", "As", "Al", "As", "Al", "As", "Al", "As", "Al", "As", "Al", "As", "Al", "As", "Al", "As", "Al", "As", "Al", "As", "Al", "As", "Al", "As", "Al", "As", "Al", "As", "Al", "As", "Al", "As", "Al", "As", "Al", "As", "Al", "As", "Al", "As", "Al", "As", "Al", "As", "Al", "As", "Al", "As", "Al", "As", "Al", "As", "Al", "As", "Al", "As", "Al", "As", "Al", "As", "Al", "As", "Al", "As", "Al", "As", "Al", "As", "Al", "As", "Al", "As", "As", "As", "As", "As", "As", "Al", "Al", "Al", "Al", "Al", "Al", "Al", "As", "Al", "Al", "As", "Al", "As", "As", "As", "Al", "As", "As", "As", "Al", "Al", "Al", "As", "Al", "As", "Sn", "Sn", "Sn", "Sn", "V", "Sn", "Sn", "Sn", "Sn", "Sn", "Sn", "Sn", "Sn", "V", "V", "V", "V", "Sn", "Sn", "Sn", "Sn", "Sn", "Sn", "Sn", "Sn", "V", "V", "V", "V", "Sn", "Sn", "Sn", "Sn", "Sn", "Sn", "Sn", "Sn", "V", "V", "V", "V", "Sn", "Sn", "Sn", "Sn"], "cartesian_positions_angstrom": [[-18.586, 5.195, -18.723], [-8.522, 5.221, -18.722], [-3.586, 0.856, -18.689], [-13.673, 0.861, -18.56], [-4.3, 3.621, -18.507], [-9.263, 2.394, -18.435], [-14.328, 3.654, -18.382], [-19.354, 2.378, -18.367], [-11.572, 3.718, -18.022], [-6.558, 2.333, -18.06], [-1.62, 3.769, -17.959], [-16.587, 2.246, -17.89], [-5.84, 5.232, -16.87], [-0.874, 0.794, -16.783], [-10.907, 0.884, -16.768], [-15.9, 5.044, -16.684], [-18.157, 0.767, -16.196], [-8.097, 0.985, -16.22], [-18.894, 3.729, -16.011], [-8.681, 3.763, -16.023], [-3.923, 3.196, -15.754], [-13.421, 3.615, -15.691], [-6.002, 1.493, -14.285], [-2.115, 1.315, -14.225], [-10.009, 1.329, -14.106], [-20.011, 5.676, -14.122], [-12.12, 5.555, -14.111], [-4.106, 5.479, -14.112], [-15.987, 5.899, -14.063], [-13.942, 1.565, -14.002], [-18.062, 1.588, -13.94], [-8.003, 5.592, -13.903], [-2.024, 2.778, -12.15], [-6.002, 2.728, -12.101], [-10.046, 2.819, -12.086], [-16.015, 4.356, -12.106], [-0.036, 4.277, -12.103], [-14.014, 2.893, -11.963], [-4.03, 4.194, -12.028], [-12.012, 4.281, -11.999], [-18.044, 2.986, -11.938], [-7.989, 4.158, -11.988], [-2.016, 1.418, -10.088], [-6.01, 1.364, -10.059], [-10.013, 1.415, -10.058], [-18.066, 1.442, -10.037], [-14.039, 1.437, -10.002], [-0.019, 5.692, -10.058], [-16.044, 5.716, -10.038], [-4.003, 5.629, -10.027], [-12.022, 5.695, -10.002], [-8.022, 5.649, -10.005], [-6.012, 2.814, -8.042], [-2.001, 2.827, -8.04], [-10.03, 2.83, -8.028], [-18.066, 2.85, -8.009], [-14.05, 2.857, -8.0], [-0.002, 4.265, -8.053], [-16.061, 4.269, -8.047], [-4.007, 4.236, -8.019], [-12.033, 4.254, -8.021], [-8.02, 4.233, -8.016], [-12.041, 0.0, -6.021], [-14.048, 1.419, -6.021], [-8.028, 0.0, -6.021], [-10.034, 1.419, -6.021], [-4.014, 0.0, -6.021], [-6.021, 1.419, -6.021], [0.0, 0.0, -6.021], [-2.007, 1.419, -6.021], [-16.055, 0.0, -6.021], [-18.062, 1.419, -6.021], [-10.034, 2.838, -4.014], [-12.041, 4.257, -4.014], [-6.021, 2.838, -4.014], [-8.028, 4.257, -4.014], [-2.007, 2.838, -4.014], [-4.014, 4.257, -4.014], [-18.062, 2.838, -4.014], [0.0, 4.257, -4.014], [-14.048, 2.838, -4.014], [-16.055, 4.257, -4.014], [-8.028, 0.0, -2.007], [-10.034, 1.419, -2.007], [-4.014, 0.0, -2.007], [-6.021, 1.419, -2.007], [0.0, 0.0, -2.007], [-2.007, 1.419, -2.007], [-16.055, 0.0, -2.007], [-18.062, 1.419, -2.007], [-12.041, 0.0, -2.007], [-14.048, 1.419, -2.007], [-6.021, 2.838, 0.0], [-8.028, 4.257, 0.0], [-2.007, 2.838, 0.0], [-4.014, 4.257, 0.0], [-18.062, 2.838, 0.0], [0.0, 4.257, 0.0], [-14.048, 2.838, 0.0], [-16.055, 4.257, 0.0], [-10.034, 2.838, 0.0], [-12.041, 4.257, 0.0], [-4.014, 0.0, 2.007], [-6.021, 1.419, 2.007], [0.0, 0.0, 2.007], [-2.007, 1.419, 2.007], [-16.055, 0.0, 2.007], [-18.062, 1.419, 2.007], [-12.041, 0.0, 2.007], [-14.048, 1.419, 2.007], [-8.028, 0.0, 2.007], [-10.034, 1.419, 2.007], [-2.007, 2.838, 4.014], [-4.014, 4.257, 4.014], [-18.062, 2.838, 4.014], [0.0, 4.257, 4.014], [-14.048, 2.838, 4.014], [-16.055, 4.257, 4.014], [-10.034, 2.838, 4.014], [-12.041, 4.257, 4.014], [-6.021, 2.838, 4.014], [-8.028, 4.257, 4.014], [0.0, 0.0, 6.021], [-2.007, 1.419, 6.021], [-16.055, 0.0, 6.021], [-18.062, 1.419, 6.021], [-12.041, 0.0, 6.021], [-14.048, 1.419, 6.021], [-8.028, 0.0, 6.021], [-10.034, 1.419, 6.021], [-4.014, 0.0, 6.021], [-6.021, 1.419, 6.021], [-20.065, 4.272, 8.022], [-16.051, 4.276, 8.033], [-4.028, 4.262, 8.052], [-8.043, 4.222, 8.042], [-12.039, 4.262, 8.064], [-2.018, 2.864, 8.0], [-6.029, 2.836, 8.003], [-18.058, 2.856, 8.028], [-14.036, 2.847, 8.034], [-10.052, 2.81, 8.027], [-0.006, 5.754, 9.977], [-16.059, 5.754, 9.999], [-6.062, 1.321, 9.967], [-3.996, 5.671, 10.076], [-8.059, 5.577, 10.089], [-2.027, 1.451, 9.997], [-12.046, 5.613, 10.134], [-10.032, 1.359, 10.021], [-14.013, 1.436, 10.068], [-18.07, 1.525, 10.107], [-6.061, 2.767, 11.867], [-0.089, 4.436, 12.021], [-16.019, 4.448, 12.034], [-4.046, 4.172, 12.09], [-18.074, 3.114, 12.059], [-1.906, 2.755, 12.089], [-9.99, 2.644, 12.107], [-11.979, 4.159, 12.222], [-14.222, 2.771, 12.147], [-8.073, 4.33, 12.268], [-10.228, 0.303, 13.71], [-0.603, 0.844, 13.691], [-15.308, 0.713, 13.912], [-5.442, 0.909, 13.977], [-6.004, 3.812, 14.183], [-18.101, 2.138, 14.606], [-3.202, 3.663, 14.754], [-8.284, 2.382, 14.819], [-13.346, 3.601, 14.824], [-17.527, 5.019, 15.889], [-12.484, 0.919, 15.983], [-7.56, 5.154, 16.011], [-2.501, 0.814, 15.974], [-19.828, 0.772, 16.392], [-4.847, 5.212, 16.386], [-14.806, 5.268, 16.438], [-9.827, 0.772, 16.467], [-0.374, 3.665, 16.517], [-10.587, 3.682, 16.62], [-5.602, 2.364, 16.677], [-15.615, 2.396, 16.726], [-3.21, 3.698, 18.106], [-13.256, 3.686, 18.204], [-18.247, 2.342, 18.172], [-8.239, 2.348, 18.184], [-13.992, 0.824, 18.437], [-3.958, 0.828, 18.385], [-8.997, 5.216, 18.462], [-18.991, 5.225, 18.414], [-11.272, 0.912, 18.921], [-1.214, 0.897, 18.83], [-6.24, 5.123, 18.843], [-16.284, 5.128, 18.848], [-10.516, 3.738, 20.238], [-0.46, 3.75, 20.162], [-5.494, 2.283, 20.193], [-15.527, 2.291, 20.261], [-2.75, 2.379, 20.575], [-12.807, 2.379, 20.709], [-7.769, 3.667, 20.652], [-17.817, 3.668, 20.677], [-13.551, 5.18, 20.938], [-3.507, 5.186, 20.864], [-18.549, 0.864, 20.924], [-8.525, 0.861, 20.953]]}, "structure_relaxed_in_r2scan": {"lattice_angstrom": [[0.0, 5.676, 0.0], [-20.069, 0.0, 0.0], [2.401, 0.057, 41.023]], "species": ["Sn", "Sn", "Sn", "Sn", "V", "V", "V", "V", "Sn", "Sn", "Sn", "Sn", "Sn", "Sn", "Sn", "Sn", "V", "V", "Sn", "Sn", "Sn", "Sn", "As", "As", "As", "Al", "Al", "Al", "Al", "As", "As", "Al", "Al", "Al", "Al", "As", "As", "Al", "As", "As", "Al", "As", "As", "As", "As", "As", "As", "Al", "Al", "Al", "Al", "Al", "Al", "Al", "Al", "Al", "Al", "As", "As", "As", "As", "As", "Al", "As", "Al", "As", "Al", "As", "Al", "As", "Al", "As", "Al", "As", "Al", "As", "Al", "As", "Al", "As", "Al", "As", "Al", "As", "Al", "As", "Al", "As", "Al", "As", "Al", "As", "Al", "As", "Al", "As", "Al", "As", "Al", "As", "Al", "As", "Al", "As", "Al", "As", "Al", "As", "Al", "As", "Al", "As", "Al", "As", "Al", "As", "Al", "As", "Al", "As", "Al", "As", "Al", "As", "Al", "As", "Al", "As", "Al", "As", "Al", "As", "As", "As", "As", "As", "As", "Al", "Al", "Al", "Al", "Al", "Al", "Al", "As", "Al", "Al", "As", "Al", "As", "As", "As", "Al", "As", "As", "As", "Al", "Al", "Al", "As", "Al", "As", "Sn", "Sn", "Sn", "Sn", "V", "Sn", "Sn", "Sn", "Sn", "Sn", "Sn", "Sn", "Sn", "V", "V", "V", "V", "Sn", "Sn", "Sn", "Sn", "Sn", "Sn", "Sn", "Sn", "V", "V", "V", "V", "Sn", "Sn", "Sn", "Sn", "Sn", "Sn", "Sn", "Sn", "V", "V", "V", "V", "Sn", "Sn", "Sn", "Sn"], "cartesian_positions_angstrom": [[-18.649, 5.063, -18.694], [-8.547, 5.128, -18.68], [-3.599, 0.754, -18.702], [-13.666, 0.79, -18.538], [-4.273, 3.516, -18.461], [-9.218, 2.264, -18.323], [-14.32, 3.613, -18.348], [-19.289, 2.207, -18.259], [-11.566, 3.572, -18.011], [-6.525, 2.26, -18.046], [-1.588, 3.578, -17.963], [-16.536, 2.178, -17.869], [-5.906, 5.167, -16.936], [-0.944, 0.624, -16.821], [-10.972, 0.756, -16.778], [-15.912, 4.985, -16.657], [-18.217, 0.664, -16.261], [-8.186, 0.957, -16.254], [-18.902, 3.66, -15.99], [-8.777, 3.742, -15.99], [-3.868, 3.277, -15.744], [-13.433, 3.61, -15.658], [-6.026, 1.489, -14.296], [-2.147, 1.38, -14.189], [-9.995, 1.323, -14.079], [-20.023, 5.752, -14.105], [-12.112, 5.563, -14.111], [-4.109, 5.513, -14.066], [-15.986, 5.859, -14.057], [-13.948, 1.541, -13.999], [-18.047, 1.579, -13.98], [-7.99, 5.609, -13.867], [-2.052, 2.804, -12.127], [-6.01, 2.718, -12.112], [-10.043, 2.804, -12.082], [-16.028, 4.336, -12.081], [-0.049, 4.284, -12.112], [-14.01, 2.883, -11.976], [-4.057, 4.209, -11.986], [-12.004, 4.277, -11.992], [-18.061, 2.964, -11.98], [-7.994, 4.15, -11.966], [-2.028, 1.442, -10.066], [-6.022, 1.392, -10.041], [-10.016, 1.429, -10.037], [-18.078, 1.456, -10.042], [-14.04, 1.443, -9.999], [-0.03, 5.708, -10.077], [-16.056, 5.728, -10.047], [-4.018, 5.657, -10.016], [-12.021, 5.7, -10.012], [-8.026, 5.663, -10.012], [-6.018, 2.83, -8.037], [-2.003, 2.842, -8.035], [-10.035, 2.841, -8.024], [-18.071, 2.854, -8.018], [-14.054, 2.86, -8.006], [-0.003, 4.282, -8.062], [-16.066, 4.279, -8.05], [-4.011, 4.251, -8.017], [-12.04, 4.266, -8.023], [-8.026, 4.249, -8.019], [-12.041, 0.0, -6.021], [-14.048, 1.419, -6.021], [-8.028, 0.0, -6.021], [-10.034, 1.419, -6.021], [-4.014, 0.0, -6.021], [-6.021, 1.419, -6.021], [0.0, 0.0, -6.021], [-2.007, 1.419, -6.021], [-16.055, 0.0, -6.021], [-18.062, 1.419, -6.021], [-10.034, 2.838, -4.014], [-12.041, 4.257, -4.014], [-6.021, 2.838, -4.014], [-8.028, 4.257, -4.014], [-2.007, 2.838, -4.014], [-4.014, 4.257, -4.014], [-18.062, 2.838, -4.014], [0.0, 4.257, -4.014], [-14.048, 2.838, -4.014], [-16.055, 4.257, -4.014], [-8.028, 0.0, -2.007], [-10.034, 1.419, -2.007], [-4.014, 0.0, -2.007], [-6.021, 1.419, -2.007], [0.0, 0.0, -2.007], [-2.007, 1.419, -2.007], [-16.055, 0.0, -2.007], [-18.062, 1.419, -2.007], [-12.041, 0.0, -2.007], [-14.048, 1.419, -2.007], [-6.021, 2.838, 0.0], [-8.028, 4.257, 0.0], [-2.007, 2.838, 0.0], [-4.014, 4.257, 0.0], [-18.062, 2.838, 0.0], [0.0, 4.257, 0.0], [-14.048, 2.838, 0.0], [-16.055, 4.257, 0.0], [-10.034, 2.838, 0.0], [-12.041, 4.257, 0.0], [-4.014, 0.0, 2.007], [-6.021, 1.419, 2.007], [0.0, 0.0, 2.007], [-2.007, 1.419, 2.007], [-16.055, 0.0, 2.007], [-18.062, 1.419, 2.007], [-12.041, 0.0, 2.007], [-14.048, 1.419, 2.007], [-8.028, 0.0, 2.007], [-10.034, 1.419, 2.007], [-2.007, 2.838, 4.014], [-4.014, 4.257, 4.014], [-18.062, 2.838, 4.014], [0.0, 4.257, 4.014], [-14.048, 2.838, 4.014], [-16.055, 4.257, 4.014], [-10.034, 2.838, 4.014], [-12.041, 4.257, 4.014], [-6.021, 2.838, 4.014], [-8.028, 4.257, 4.014], [0.0, 0.0, 6.021], [-2.007, 1.419, 6.021], [-16.055, 0.0, 6.021], [-18.062, 1.419, 6.021], [-12.041, 0.0, 6.021], [-14.048, 1.419, 6.021], [-8.028, 0.0, 6.021], [-10.034, 1.419, 6.021], [-4.014, 0.0, 6.021], [-6.021, 1.419, 6.021], [-20.064, 4.272, 8.012], [-16.042, 4.275, 8.026], [-4.027, 4.267, 8.038], [-8.037, 4.23, 8.035], [-12.03, 4.267, 8.057], [-2.02, 2.863, 8.011], [-6.025, 2.837, 8.011], [-18.052, 2.863, 8.031], [-14.026, 2.848, 8.039], [-10.044, 2.817, 8.024], [-0.006, 5.747, 9.975], [-16.052, 5.731, 10.015], [-6.056, 1.317, 9.959], [-3.993, 5.661, 10.073], [-8.052, 5.573, 10.095], [-2.029, 1.449, 9.997], [-12.04, 5.617, 10.136], [-10.023, 1.359, 9.995], [-14.015, 1.431, 10.059], [-18.057, 1.512, 10.083], [-6.054, 2.789, 11.844], [-0.074, 4.413, 12.002], [-16.024, 4.426, 12.059], [-4.043, 4.172, 12.068], [-18.083, 3.075, 12.056], [-1.894, 2.748, 12.106], [-9.966, 2.673, 12.07], [-11.969, 4.172, 12.231], [-14.19, 2.777, 12.133], [-8.039, 4.338, 12.28], [-10.2, 0.406, 13.714], [-0.51, 0.836, 13.654], [-15.271, 0.717, 13.909], [-5.304, 0.924, 13.96], [-5.878, 3.826, 14.222], [-18.063, 2.178, 14.615], [-3.093, 3.615, 14.758], [-8.171, 2.359, 14.882], [-13.174, 3.561, 14.945], [-17.528, 5.008, 15.855], [-12.464, 0.835, 15.984], [-7.533, 5.127, 16.018], [-2.457, 0.737, 15.982], [-19.779, 0.784, 16.358], [-4.829, 5.151, 16.289], [-14.778, 5.222, 16.394], [-9.787, 0.724, 16.427], [-0.306, 3.666, 16.495], [-10.475, 3.645, 16.626], [-5.508, 2.33, 16.64], [-15.515, 2.385, 16.708], [-3.123, 3.698, 18.037], [-13.19, 3.709, 18.182], [-18.225, 2.3, 18.155], [-8.195, 2.28, 18.164], [-13.958, 0.849, 18.467], [-3.91, 0.871, 18.427], [-8.929, 5.138, 18.54], [-18.912, 5.14, 18.463], [-11.213, 0.854, 18.91], [-1.152, 0.827, 18.791], [-6.176, 5.138, 18.807], [-16.213, 5.124, 18.839], [-10.524, 3.671, 20.205], [-0.465, 3.682, 20.106], [-5.504, 2.304, 20.169], [-15.546, 2.286, 20.211], [-2.762, 2.302, 20.43], [-12.824, 2.319, 20.612], [-7.766, 3.701, 20.56], [-17.817, 3.667, 20.572], [-13.509, 5.165, 20.904], [-3.49, 5.119, 20.832], [-18.556, 0.857, 20.905], [-8.548, 0.861, 20.972]]}}], "notes_on_the_results": {"notes": ["the search could add or remove atoms at the chemical potentials given, as if from a reservoir, and the interface energy includes what that gained; had the two crystals been their only source, with pure elements left over, the same cells would give 1.02 J/m², or less if those elements reacted in turn"]}, "run_times": ["structure search with the learned potential PET-MAD, 3 runs (207 to 230 atoms): 798 to 1,423 s each on 16 vCPUs (AMD EPYC, Intel Xeon).", "r²SCAN relaxation in our DFT code, 3 runs (207 to 230 atoms): 353 to 641 s each on 60 vCPUs (AMD EPYC, Intel Xeon).", "r²SCAN single point in our DFT code (230 atoms): 929 s on 60 vCPUs (AMD EPYC).", "r²SCAN single point in our DFT code, 2 runs (207 to 230 atoms): 163 to 330 s each on 60 vCPUs (AMD EPYC, Intel Xeon)."]}